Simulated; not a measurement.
{"formula": "MgNi9In2", "space_group": "R-3m", "property": "magnetic ground state among collinear orders", "method": {"name": "r²SCAN", "program": "dft", "known_error": "On metals of V to Ni other than oxides and halides in our tests, it told rightly whether a magnet has a net moment or is an antiferromagnet in 82 of 96, made strong magnets' net moments 14% too large on average, and gave moments to 13 of 22 that have no magnetic order. Its competing phases and elements may have used any of our builds. Put on one zero, their energies agreed within 0.13 meV per atom in nine of ten, but about one magnetic run in fifty ended in another state."}, "notes": ["The moments are spins alone, and a site's is that within a sphere whose radius is about 0.4 of its atom's shortest bond.", "A label such as Ni1 counts that element's sites, in the structure's order.", "Moments that are too large can reverse the polarisation's sign, as they do in iron.", "In our tests r²SCAN made most magnetic metals' net moments too large, a few by over half. A weak moment can be several times too large, and even a large one may not be real."], "caution": "Some of these results are doubtful; see the notes after them.", "values": {"magnetic_order": "ferromagnetic", "kind_of_order_is_decided_in_this_method": true, "net_moment_μB_per_formula_unit": 3.8, "magnetisation_T": 0.28, "site_moments_μB": {"Ni1": 0.24, "Ni2": 0.59, "Ni3": 0.48}, "spin_polarisation_at_fermi_level_percent": -55, "list_of_orders": [{"order": "parallel spins", "energy_meV_per_magnetic_atom": 0}, {"order": "spins opposed in none of the Ni2–Ni3 pairs at 2.39 Å, none of the Ni3–Ni3 pairs at 3.90 Å and all at 4.20 Å (0.5 μB on only 8/9 of the Ni)", "energy_meV_per_magnetic_atom": 6.6}, {"order": "spins opposed in all of the Ni3–Ni3 pairs at 3.90 Å and none at 4.20 Å (0.4 μB on only 7/9 of the Ni)", "energy_meV_per_magnetic_atom": 24}]}, "structure": {"cell": {"a": 4.779, "c": 23.586}, "sites": [["Mg", "3a", 0, 0, 0], ["Ni", "3b", 0, 0, 0.5], ["Ni", "6c", 0, 0, 0.3339], ["Ni", "18h", 0.1654, 0.8346, 0.2507], ["In", "6c", 0, 0, 0.1385]], "relaxed_in": "r²SCAN", "starting_structure": "a calculated one from the Alexandria database"}, "ground_state": {"method": "r²SCAN", "program": "dft", "energy_above_hull_meV_per_atom": 91}, "notes_on_the_results": {"notes": ["By their coarse meshes of k-points, the list's energies can be several meV off.", "The polarisation is averaged over about 0.1 eV, and is negative since it favours the minority spin.", "This is the lowest state found from 14 collinear starts. The list's distances and energies, per magnetic atom, are from rougher runs with fewer k-points, on the structure relaxed from parallel spins. With the two compared states relaxed and with the full k-points, the best other state lies 6.2 meV per magnetic atom higher. The list leaves out further states, from +27 up. The atoms that count as magnetic here are 8/9 of the Ni."]}}